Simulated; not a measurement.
{"series": "Permittivity and gap: rock-salt MgO with 2 M for Mg and 2 N for O in 16 formula units, in the lowest arrangement found, stress-free", "what_changes": "M", "about": "These values are gathered from the members' own records, and the series may have further members that aren't given here. A pair of members is compared in the methods that have both. The methods disagree on it if two put it in opposite orders, each by more than any stated margin, and it's otherwise too close to tell if one is within that margin. Signs are counted likewise. A percentage is null where the mean size is within the margin. Agreement between methods doesn't show that they're right.", "quantities": [{"quantity": "1000 over the mean static permittivity", "methods_and_checks": ["DFT in VASP at 0 K, in small ordered cells, from structures that the learned potential PET-MAD proposed. Each functional has its own relaxations. Of the checks against measurements that bear on such cells, r²SCAN+rVV10 passed 2 and missed 1, as the members' records say. It missed the check of changes with doping and alloying. A doped cell is one arrangement in one shape of cell, either of which can decide the sign of a change. Measured films of about Mg₁₃Be₃O₁₆ have a permittivity of 18 (Lee and others), nearly twice MgO's, which this method misses: r²SCAN+rVV10 gives about 9.6, against MgO's 9.5."], "members": [{"member": "Al", "r²SCAN+rVV10": 83.2, "PBEsol": 77.5, "LDA": 84.9}, {"member": "B", "note": "By formal charges, its ions' shifts give a polarisation in µC/cm² of 36.7 in r²SCAN+rVV10, 37 in PBEsol and 37.2 in the LDA. Its own record lists a doubt.", "r²SCAN+rVV10": 102.1, "PBEsol": 95.9, "LDA": 102.8}, {"member": "Sc", "r²SCAN+rVV10": 83.6, "PBEsol": 78.6, "LDA": 83.9}], "agreement": {"margin": 0.8, "all methods": {"on_each_member's_sign": {"agree": 3, "disagree": 0}, "on_each_pair's_order": {"agree": 2, "disagree": 1}}, "PBEsol against r²SCAN+rVV10": {"on_each_member's_sign": {"agree": 3, "disagree": 0}, "on_each_pair's_order": {"agree": 2, "disagree": 0, "too_close_to_tell": 1}, "mean_difference": -5.63, "mean_absolute_difference_as_percent_of_the_mean_size": 6.3, "mean_absolute_difference_in_changes_between_members_as_percent_of_their_mean_size": 6.3}, "LDA against r²SCAN+rVV10": {"on_each_member's_sign": {"agree": 3, "disagree": 0}, "on_each_pair's_order": {"agree": 2, "disagree": 0, "too_close_to_tell": 1}, "mean_difference": 0.9, "mean_absolute_difference_as_percent_of_the_mean_size": 1.0, "mean_absolute_difference_in_changes_between_members_as_percent_of_their_mean_size": 7.4}}}, {"quantity": "the permittivity between fields of ±1 MV/cm along the most polarisable axis", "methods_and_checks": ["DFT in VASP at 0 K, in small ordered cells, from structures that the learned potential PET-MAD proposed. Each functional has its own relaxations. For such cells it has no check against measurements. A doped cell is one arrangement in one shape of cell, either of which can decide the sign of a change."], "members": [{"member": "Al", "r²SCAN+rVV10": 12.2, "PBEsol": 13.0, "LDA": 11.9}, {"member": "B", "note": "Its own record lists a doubt.", "r²SCAN+rVV10": 10.4, "PBEsol": 11.1, "LDA": 10.3}, {"member": "Sc", "r²SCAN+rVV10": 12.3, "PBEsol": 13.0, "LDA": 12.2}], "agreement": {"margin": 0.4, "all methods": {"on_each_member's_sign": {"agree": 3, "disagree": 0}, "on_each_pair's_order": {"agree": 2, "disagree": 0, "too_close_to_tell": 1}}, "PBEsol against r²SCAN+rVV10": {"on_each_member's_sign": {"agree": 3, "disagree": 0}, "on_each_pair's_order": {"agree": 2, "disagree": 0, "too_close_to_tell": 1}, "mean_difference": 0.733, "mean_absolute_difference_as_percent_of_the_mean_size": 6.3, "mean_absolute_difference_in_changes_between_members_as_percent_of_their_mean_size": 5.3}, "LDA against r²SCAN+rVV10": {"on_each_member's_sign": {"agree": 3, "disagree": 0}, "on_each_pair's_order": {"agree": 2, "disagree": 0, "too_close_to_tell": 1}, "mean_difference": -0.167, "mean_absolute_difference_as_percent_of_the_mean_size": 1.4, "mean_absolute_difference_in_changes_between_members_as_percent_of_their_mean_size": 10.5}}}, {"quantity": "the gap, in eV", "methods_and_checks": ["DFT in VASP at 0 K, in small ordered cells, from structures that the learned potential PET-MAD proposed. Each functional has its own relaxations, but for the hybrids and any G₀W₀, which are on the r²SCAN+rVV10 structures. Of the checks against measurements that bear on such cells, HSE06 passed 1 and missed none, as the members' records say. A doped cell is one arrangement in one shape of cell, either of which can decide the sign of a change."], "members": [{"member": "Al", "r²SCAN+rVV10": 4.47, "PBEsol": 3.53, "LDA": 3.85, "HSE06": 5.27, "dielectric-dependent hybrid": 6.43}, {"member": "B", "note": "Its own record lists a doubt.", "r²SCAN+rVV10": 4.69, "PBEsol": 3.81, "LDA": 4.08, "HSE06": 5.6, "dielectric-dependent hybrid": 6.87}, {"member": "Sc", "r²SCAN+rVV10": 4.54, "PBEsol": 3.85, "LDA": 4.01, "HSE06": 5.53, "dielectric-dependent hybrid": 6.47}], "agreement": {"margin": 0.02, "all methods": {"on_each_member's_sign": {"agree": 3, "disagree": 0}, "on_each_pair's_order": {"agree": 2, "disagree": 1}}, "PBEsol against r²SCAN+rVV10": {"on_each_member's_sign": {"agree": 3, "disagree": 0}, "on_each_pair's_order": {"agree": 2, "disagree": 1}, "mean_difference": -0.837, "mean_absolute_difference_as_percent_of_the_mean_size": 18.3, "mean_absolute_difference_in_changes_between_members_as_percent_of_their_mean_size": 113.6}, "LDA against r²SCAN+rVV10": {"on_each_member's_sign": {"agree": 3, "disagree": 0}, "on_each_pair's_order": {"agree": 3, "disagree": 0}, "mean_difference": -0.587, "mean_absolute_difference_as_percent_of_the_mean_size": 12.8, "mean_absolute_difference_in_changes_between_members_as_percent_of_their_mean_size": 40.9}, "HSE06 against r²SCAN+rVV10": {"on_each_member's_sign": {"agree": 3, "disagree": 0}, "on_each_pair's_order": {"agree": 3, "disagree": 0}, "mean_difference": 0.9, "mean_absolute_difference_as_percent_of_the_mean_size": 19.7, "mean_absolute_difference_in_changes_between_members_as_percent_of_their_mean_size": 86.4}, "dielectric-dependent hybrid against r²SCAN+rVV10": {"on_each_member's_sign": {"agree": 3, "disagree": 0}, "on_each_pair's_order": {"agree": 3, "disagree": 0}, "mean_difference": 2.02, "mean_absolute_difference_as_percent_of_the_mean_size": 44.3, "mean_absolute_difference_in_changes_between_members_as_percent_of_their_mean_size": 113.6}}}]}